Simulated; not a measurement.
{"formula": "Cs2NpIr3O12", "space_group": "R-3m", "property": "a calculation that gave no result", "of": {"calculation": "a calculation of field gradients", "settings": {"element": "Ir", "spin_orbit": false}}, "method": {"name": "a calculation of field gradients, for the crystal as relaxed in r²SCAN", "program": "dft"}, "notes": ["The remaining notes are on the crystal's structure and ground state.", "A partly filled 5f shell has several states in r²SCAN, and a calculation can end in one that is up to 0.1 eV per atom above the lowest, with another gap and another ranking of the magnetic orders.", "The ground state's moments on neptunium are the spins alone, without the orbital moments that spin–orbit coupling brings. The real moments on neptunium, and their order, may be quite different, or they may vanish.", "r²SCAN puts the filled 5f levels of neptunium too high and the empty ones too low, which can close a gap, and then makes its magnetic order unreliable.", "Without a U, r²SCAN can turn an insulating oxide or halide with moments into a metal.", "The magnetic orders were compared without spin–orbit coupling, which is strong on Ir, and can change which is lowest.", "r²SCAN can give a metal moments that are too large, or that the real one lacks, and can choose the wrong order."], "caution": "The crystal's structure or ground state is in some doubt; see the notes after the results.", "structure": {"cell": {"a": 7.178, "c": 18.605}, "sites": [["Cs", "6c", 0, 0, 0.3824], ["Np", "3a", 0, 0, 0], ["Ir", "9d", 0.5, 0, 0.5], ["O", "18h", 0.1297, 0.8703, 0.1817], ["O", "18h", 0.1356, 0.8644, 0.9365]], "relaxed_in": "r²SCAN", "starting_structure": "a calculated one from the Alexandria database"}, "ground_state": {"method": "r²SCAN", "program": "dft", "energy_above_hull_meV_per_atom": 6, "magnetic_order": "ferrimagnetic"}, "notes_on_the_results": {"notes": ["The electrons settled in another state when they were calculated again.", "The remaining notes are on the crystal's structure and ground state.", "In its magnetic order, a distortion strains the crystal by up to 0.2% and shifts atoms by up to 0.03 Å, which is averaged out in the structure that is given.", "Spin–orbit coupling takes the ground state's density of states at the Fermi level from 0.33 to 0.50 per eV per atom. So large a change may come from a sharp peak, and is then unreliable."]}, "run_times": {"this_calculation": ["r²SCAN single point with electric field gradients, 5 runs (18 atoms, spin-polarised, 800 eV cutoff): from 6.1 min (336 k-points) to 15 min (700 k-points) on 16 vCPUs, summing to 45 min."]}}